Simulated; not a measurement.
{"formula": "KTlPu2Br8", "space_group": "P2/m", "property": "refractive index and optical absorption", "method": {"name": "r²SCAN+rVV10 by independent particles, moved to HSE06's gap, without excitons, local fields, phonons or spin–orbit coupling", "program": "dft", "known_error": "We have no test on magnets, and in our tests on 54 other crystals with direct gaps over 1.2 eV, it missed the refractive index measured below the gap by 3% on average."}, "notes": ["Spin–orbit coupling, which is left out, splits a partly filled f shell, and may change the gap and this spectrum markedly.", "The onsets share the error of HSE06's gap. We have no test on such magnets, and in our tests on four magnetic dioxides of actinides HSE06 missed the measured gap by 0.3 eV on average.", "Coordinates of k are in the reciprocal axes of the conventional cell.", "The remaining notes are on the crystal's structure and ground state.", "A partly filled 5f shell has several states in r²SCAN, and a calculation can end in one that is up to 0.1 eV per atom above the lowest, with another gap and another ranking of the magnetic orders.", "r²SCAN puts the filled 5f levels of plutonium too high and the empty ones too low, so the real gap may be much wider than r²SCAN's, as it was by 1.5 to 2 eV in our tests of three dioxides.", "With spin–orbit coupling a gap in r²SCAN+rVV10 is usually too narrow, so it needn't be nearer the real one than the gap without.", "r²SCAN+rVV10 can choose the wrong magnetic order, or give one to a crystal that really has none."], "caution": "Some of these results are doubtful; see the notes after them.", "values": {"refractive_index_at_long_wavelengths": 1.79, "electronic_permittivity": 3.2, "refractive_index_at_589_nm": 1.82, "refractive_index_at_589_nm_by_polarisation": {"at 34° from a": 1.76, "along b": 1.84, "at 34° from c": 1.87}, "birefringence_at_long_wavelengths": 0.099, "birefringence_at_589_nm": 0.11, "abbe_number": 32, "onset_of_direct_absorption_at_1_per_μm_eV": 4.27, "onset_above_band_gap_eV": 1.14, "onset_of_direct_absorption_at_10_per_μm_eV": 5.58, "direct_absorption_at_589_nm_per_μm": 0, "efficiency_of_an_ideal_solar_cell_0.5_μm_thick_by_direct_absorption_percent": 0.5}, "structure": {"cell": {"a": 6.631, "b": 8.9, "c": 7.6, "beta": 90.6}, "sites": [["K", "1a", 0, 0, 0], ["Tl", "1b", 0, 0.5, 0], ["Pu", "2l", 0.5, 0.2496, 0.5], ["Br", "2m", 0.2558, 0, 0.6292], ["Br", "2n", 0.2555, 0.5, 0.6256], ["Br", "4o", 0.2802, 0.2478, 0.1824]], "relaxed_in": "r²SCAN+rVV10", "starting_structure": "a calculated one from the Alexandria database"}, "ground_state": {"method": "r²SCAN+rVV10", "program": "dft", "energy_above_hull_meV_per_atom": 88, "magnetic_order": "antiferromagnetic"}, "notes_on_the_results": {"notes": ["Every transition is moved up by 2.07 eV, which makes the least direct gap 3.15 eV, as in HSE06. The band gap in HSE06 is 3.12 eV, and without phonons nothing is absorbed between the two.", "The transition across r²SCAN+rVV10's least direct gap, at the zone-boundary point k = (0.5, 0, −0.5), is forbidden or nearly so: its Kane energy 2|p|²/m is under 0.01 eV. No transition at that point up to 3.0 eV higher has a mean Kane energy of 1 eV.", "Direct absorption that is under 1 per μm, but can still matter in a thick piece, begins at the least direct gap of 3.15 eV.", "Some polarisation reaches 1 per μm at 3.37 eV, but from 3.63 to 4.08 eV none does, and only at 4.35 eV do they all. The first polarisation lies at 26° from c and the last along b, 90° apart. In between, the strongest absorption falls back to 0.00 per μm, at 3.95 eV.", "Up to 10 eV, the mean ε₂, smoothed by 0.1 eV, has peaks of 2.6 at 6.1 eV and 5.0 at 7.9 eV.", "Sunlight (AM1.5G) offers 1.3 mA/cm² above the band gap of 3.12 eV, of which a film 500 nm thick on a mirror, with no reflection at its front, absorbs 0.2. With only the radiative loss of a perfect absorber with that gap, a film's efficiency would be 0.5%. That is as uncertain as the absorption near the edge.", "The shift exceeds the gap that it corrects, so the strength of the absorption near the edge is uncertain. Where that absorption is strong, the index is uncertain too, even at long wavelengths. In a magnet one shift for all transitions is crude, and those within an ion's own shell, which colour many such crystals, are missing. With Tl and Pu, spin–orbit coupling could lower the edge by anything from almost nothing to about 1.2 eV, and no value from this spectrum is corrected for that. If p, d or f levels of Tl and Pu form a band edge, spin–orbit coupling mixes them, which can brighten a weak or forbidden transition, though not one that parity forbids, and can shrink the spread between polarisations. r²SCAN+rVV10 misplaces the f levels of Pu, so the transitions from or to them are unreliable.", "A weaker band lies below the main absorption, and the onset at 1 per μm may be either's.", "The remaining notes are on the crystal's structure and ground state.", "The ground state's moments on plutonium are the spins alone, without the orbital moments that spin–orbit coupling brings. The real moments on plutonium, and their order, may be quite different, or they may vanish."]}, "run_times": {"this_property": ["HSE06 single point with band energies, 2 runs (12 atoms, 16 k-points, bands at 4 k-points, spin-polarised): 6.5 to 32 min each on 16 vCPUs (Intel Xeon).", "PBEsol+U single point, 2 runs (12 atoms, 8 k-points, spin-polarised): 25 to 28 s each on 4 vCPUs (Intel Xeon).", "PBEsol+U search for the lowest filling of the orbitals (12 atoms, 8 k-points, spin-polarised, light settings): 3.0 min on 4 vCPUs (Intel Xeon).", "r²SCAN+rVV10 single point with independent-particle optics, 2 runs (12 atoms, 90 k-points, spin-polarised): 3.5 min (1 k-point for the optics, 45 empty bands) and 12 min (100 empty bands, k·p interpolation between the k-points) on 16 vCPUs (Intel Xeon).", "Together these used 15 vCPU-hours."]}}